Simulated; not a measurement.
{"formula": "CeCoGe3", "space_group": "I4mm", "property": "plasma frequency and Fermi velocity", "method": {"name": "r²SCAN", "program": "The DFT code and BoltzTraP2 26.3.1", "known_error": "In our tests on 28 metals, its plasma frequencies missed the measured ones by 13% in the median and were mostly too high, most of all in the magnets Fe and FeSn, at 1.7 and 2.6 times the measured."}, "notes": ["BoltzTraP2 interpolated the bands from 845 irreducible k-points. The sums over the Fermi surface are at 300 K, without spin–orbit coupling, averaged over magnetic domains. The plasma frequency is Drude's, unscreened. All electrons are taken to have one mean free path λ, which isn't calculated. Correlations that make electrons heavier are left out.", "These are the figures of the magnetic order that is given, and can change much with that order.", "Where Ce's 4f states lie at the Fermi level, their correlation can make the real velocity and plasma frequency far lower.", "The remaining notes are on the crystal's structure and ground state.", "r²SCAN leaves the 4f electron of trivalent Ce at the Fermi level, which can make an insulator a metal. A partly filled 4f shell has several states in r²SCAN, and a calculation can end in one that is up to 0.1 eV per atom above the lowest.", "r²SCAN can give a metal moments that are too large, or that the real one lacks, and can choose the wrong order."], "values": {"plasma_frequency_eV": 2.34, "rms_fermi_velocity_1e5_m_per_s": 3.04, "resistivity_times_mean_free_path_1e-16_ohm_m2": 29.6, "lowest_plasma_frequency_eV": 2.19, "highest_plasma_frequency_eV": 2.61, "resistivity_times_mean_free_path_along_best_axis_1e-16_ohm_m2": 24.4, "resistivity_times_mean_free_path_along_worst_axis_1e-16_ohm_m2": 33.2}, "structure": {"cell": {"a": 4.298, "c": 9.782}, "sites": [["Ce", "2a", 0, 0, 0], ["Co", "2a", 0, 0, 0.333], ["Ge", "2a", 0, 0, 0.5658], ["Ge", "4b", 0, 0.5, 0.2401]], "relaxed_in": "r²SCAN", "starting_structure": "a measured one from the Crystallography Open Database"}, "ground_state": {"method": "r²SCAN", "program": "dft", "energy_above_hull_meV_per_atom": 0, "magnetic_order": "antiferromagnetic"}, "notes_on_the_results": {"notes": ["The plasma frequency is 2.19 eV in the ab plane and 2.61 along c, with a root mean square of 2.34.", "The resistivity times λ is 33.2 × 10⁻¹⁶ Ω m² in the ab plane and 24.4 along c, with a harmonic mean of 29.6."]}, "run_times": {"this_property": ["r²SCAN single point with band energies, 5 runs (10 atoms, 512 k-points, spin-polarised): from 6.7 min (bands at 314 k-points) to 9.3 min (bands at 845 k-points) on 16 vCPUs (AMD EPYC), summing to 39 min.", "BoltzTraP2, band interpolation and Boltzmann transport, 3 runs (10 atoms, 12 bands): from 7 s (134 irreducible k-points) to 9 s (845 irreducible k-points) on 4 vCPUs (AMD EPYC), summing to 23 s.", "Together these used 10 vCPU-hours."]}}